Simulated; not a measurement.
{"formula": "ZrSnTe", "space_group": "P4/nmm", "property": "core-level shift in X-ray photoemission", "of": {"line": "Sn 3d", "reference": "white tin, in space group 141"}, "method": {"name": "r²SCAN without spin–orbit coupling, with a core electron lifted to the Fermi level on one atom in a supercell of 48 atoms, and the valence electrons relaxed (ΔSCF). Our own script subtracts the reference crystal's result", "program": "VASP 6.6.1", "known_error": "In our tests on 43 lines of metals it missed the measured shifts by 0.3 eV on average, and Pd's and Pt's in intermetallics were about 0.6 too high."}, "notes": ["A positive shift is a higher binding energy than the reference's. The initial-state part is from the level's depth in the ground state, and the screening part is positive where the hole is screened less well than in the reference. Satellites, vibrations and surfaces are left out.", "The level's depth is from the crystal's own cell, and the screening part from two runs of the supercell with the same settings, with the hole and without. There the hole's atom is a species of its own, and the others may have softer PAW files.", "The reference was calculated at its measured structure."], "structure": {"origin_choice": 2, "cell": {"a": 4.095, "c": 8.785}, "sites": [["Zr", "2c", 0.25, 0.25, 0.2635], ["Sn", "2a", 0.75, 0.25, 0], ["Te", "2c", 0.25, 0.25, 0.6198]], "relaxed_in": "r²SCAN", "starting_structure": "a calculated one from the Materials Project"}, "values": {"binding_energy_from_the_fermi_level_eV": 485.03, "binding_energy_shift_eV": 0.13, "initial_state_part_eV": -0.02, "screening_part_eV": 0.15, "counted_from": "the Fermi level", "reference_counted_from": "the Fermi level"}, "ground_state": {"method": "r²SCAN", "program": "our DFT code", "energy_above_hull_meV_per_atom": 0, "magnetic_order": "none"}, "run_times": {"this_property": ["VASP, r²SCAN ground state with its core levels, 2 runs: 51 s (2 atoms, 4,320 k-points) and 97 s (6 atoms, 576 k-points) on 16 vCPUs (AMD EPYC).", "VASP, r²SCAN ΔSCF core-level binding energy from a ground state and a core-hole run, 2 runs (3×3×3 k-mesh): 2.8 min (32 atoms) and 6.6 min (48 atoms) on 16 vCPUs.", "Together these used 3.2 vCPU-hours.", "Its runs, timed or not, include those on its reference."]}}